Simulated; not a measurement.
{"formula": "Ni5Pt2Cu2", "space_group": "C2/m", "property": "plasma frequency and Fermi velocity", "method": {"name": "r²SCAN", "program": "The DFT code and BoltzTraP2 26.3.1", "known_error": "In our tests on 28 metals, its plasma frequencies missed the measured ones by 13% in the median and were mostly too high, most of all in the magnets Fe and FeSn, at 1.7 and 2.6 times the measured."}, "notes": ["BoltzTraP2 interpolated the bands from 1513 irreducible k-points. The sums over the Fermi surface are at 300 K, without spin–orbit coupling. The plasma frequency is Drude's, unscreened. All electrons are taken to have one mean free path λ, which isn't calculated. Correlations that make electrons heavier are left out.", "These are the figures of the magnetic order that is given, and can change much with that order.", "The remaining notes are on the crystal's structure and ground state.", "r²SCAN can give a metal moments that are too large, or that the real one lacks, and can choose the wrong order."], "structure": {"cell": {"a": 10.873, "b": 3.606, "c": 5.782, "beta": 108.76}, "sites": [["Ni", "2a", 0, 0, 0], ["Ni", "4i", 0.2233, 0, 0.3246], ["Ni", "4i", 0.3287, 0, 1.0002], ["Pt", "4i", 0.4414, 0, 0.6744], ["Cu", "4i", 0.1164, 0, 0.6749]], "relaxed_in": "r²SCAN", "starting_structure": "a calculated one from the Alexandria database"}, "values": {"plasma_frequency_eV": 4.86, "rms_fermi_velocity_1e5_m_per_s": 3.41, "resistivity_times_mean_free_path_1e-16_ohm_m2": 10.2, "lowest_plasma_frequency_eV": 4.44, "highest_plasma_frequency_eV": 5.3, "resistivity_times_mean_free_path_along_best_axis_1e-16_ohm_m2": 8.59, "resistivity_times_mean_free_path_along_worst_axis_1e-16_ohm_m2": 12.1, "spin_polarisation_of_current_percent": 61}, "ground_state": {"method": "r²SCAN", "program": "dft", "energy_above_hull_meV_per_atom": 52, "magnetic_order": "ferromagnetic"}, "notes_on_the_results": {"notes": ["The plasma frequency is 5.30 eV normal to the bc plane, 4.81 along b and 4.44 along c, with a root mean square of 4.86.", "The resistivity times λ is 8.59 × 10⁻¹⁶ Ω m² at 6° from a, 10.5 along b and 12.1 at 6° from the normal to the ab plane, with a harmonic mean of 10.2.", "The mean plasma frequency is 4.36 eV for the majority spin and 2.16 eV for the minority spin, which add in squares. In these sums the two spins have 0.13 and 0.79 states per eV and atom, with root-mean-square velocities of 8.03 and 1.63 × 10⁵ m/s. With one relaxation time, the current's spin polarisation is 61%, in favour of the majority spin."]}, "run_times": {"this_property": ["r²SCAN single point with band energies, 9 runs (9 atoms, 972 k-points, spin-polarised): from 33 s (bands at 379 k-points) to 51 s (bands at 378 k-points) on 16 vCPUs, summing to 6.0 min.", "BoltzTraP2, band interpolation and Boltzmann transport, 3 runs (9 atoms, 15 bands): from 20 s (218 irreducible k-points) to 34 s (1,513 irreducible k-points) on 4 vCPUs, summing to 74 s.", "Together these used 1.7 vCPU-hours."]}}